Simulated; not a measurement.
{"formula": "Ba2Zn2Bi3", "space_group": "Cmcm", "property": "electric field gradients and quadrupole couplings", "method": {"name": "r²SCAN+rVV10", "program": "dft", "known_error": "In our tests on 74 crystals, 83 quadrupole couplings of various elements lay typically 10% from the measured ones, and within 25% four times in five, though small ones can be far off."}, "notes": ["The gradients are for atoms at rest. Vzz is the tensor's principal value of largest size. A coupling is the size of eQVzz/h, for the isotope's tabulated quadrupole moment Q (Stone, IAEA, INDC(NDS)-0833, 2021, and for Bi arXiv:2503.19488). A site's number counts its element's sites in the structure's order. The gradients are calculated with harder PAW data than usual, which can change the gradients at elements other than Bi by about a tenth.", "Spin–orbit coupling is left out, which can move the gradients at and beside Bi. In our tests it moved some heavy elements' by next to nothing, and Bi's in Bi₂Se₃ by over half."], "caution": "Some of these results are doubtful; see the notes after them.", "structure": {"cell": {"a": 5.295, "b": 23.278, "c": 7.108}, "sites": [["Ba", "4c", 0, 0.0278, 0.25], ["Ba", "4c", 0, 0.836, 0.25], ["Zn", "8f", 0, 0.3015, 0.5647], ["Bi", "4c", 0, 0.2179, 0.25], ["Bi", "8f", 0, 0.4172, 0.029]], "relaxed_in": "r²SCAN+rVV10", "starting_structure": "a calculated one from the Alexandria database"}, "values": {"sites": {"Ba1": {"Vzz_1e21_V_per_m2": -9.6, "asymmetry": 0.23, "isotope": "137Ba", "quadrupole_coupling_size_MHz": 54.8, "highest_NQR_line_MHz": 27.6}, "Ba2": {"Vzz_1e21_V_per_m2": -2.11, "asymmetry": 0.13, "isotope": "137Ba", "quadrupole_coupling_size_MHz": 12.0, "highest_NQR_line_MHz": 6.03}, "Zn": {"Vzz_1e21_V_per_m2": -4.12, "asymmetry": 0.9, "isotope": "67Zn", "quadrupole_coupling_size_MHz": 12.2, "highest_NQR_line_MHz": 3.27}, "Bi1": {"Vzz_1e21_V_per_m2": 45.1, "asymmetry": 0.44, "Vzz_axis": "along a", "isotope": "209Bi", "quadrupole_coupling_size_MHz": 461, "highest_NQR_line_MHz": 75.6}, "Bi2": {"Vzz_1e21_V_per_m2": 71.1, "asymmetry": 0.84, "Vzz_axis": "at 62° to its shortest bond (to Zn)", "isotope": "209Bi", "quadrupole_coupling_size_MHz": 725, "highest_NQR_line_MHz": 114}}}, "ground_state": {"method": "r²SCAN+rVV10", "program": "dft", "energy_above_hull_meV_per_atom": 70, "magnetic_order": "none"}, "notes_on_the_results": {"notes": ["By Löwdin's projections, Bi1's p orbital along the axis of Vzz holds 1.28 electrons, and the two across it 1.40 each on average; Bi2's p orbital along the axis of Vzz holds 1.01 electrons, and the two across it 1.33 each on average. These counts move charge from anions to cations, so they compare only between sites with like neighbours, and to about 0.03 electron. In our tests such counts followed large changes of a gradient, but not always those of about 10%.", "At Ba1, Ba2 and Zn, a coarser mesh of k-points may change the gradient by up to a quarter, or by 0.04 × 10²¹ V/m² where it is small.", "Where the asymmetry is near 1, Vzz's sign and axis say little.", "The remaining notes are on the crystal's structure and ground state.", "Spin–orbit coupling takes the ground state's density of states at the Fermi level from 0.22 to 0.27 per eV per atom."]}, "run_times": {"this_property": ["r²SCAN+rVV10 single point with electric field gradients, 2 runs (14 atoms, 800 eV cutoff): 59 s (240 k-points) and 73 s (450 k-points) on 16 vCPUs (AMD EPYC).", "r²SCAN+rVV10 single point (14 atoms, 240 k-points): 25 s on 16 vCPUs (AMD EPYC).", "Together these used 42 vCPU-minutes."]}}